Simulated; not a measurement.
{"formula": "C21H24O8S2", "space_group": "P1", "property": "Bader charges", "method": {"name": "r²SCAN+rVV10, with Bader's analysis of the density", "program": "our DFT code", "known_error": "In our tests on over 100 crystals, our DFT code's and VASP's mean charges of an element differed by 0.01 e in the median, and by about 0.3 e at most, in perchlorates, where our DFT code's match a calculation with all the electrons."}, "notes": ["Sites are numbered by element in the order of the structure's list, and are given only where an element's atoms differ by 0.05 e or more.", "A Bader charge is not an oxidation state: in a salt it's usually smaller, and in an alloy it also counts how the atoms share the space.", "Our own script averages the atoms' charges, and gives any maximum of the density on a bond between two like atoms of a non-metal or metalloid to those atoms.", "The remaining notes are on the crystal's structure and ground state.", "In a crystal of molecules, the gap in r²SCAN+rVV10 was typically 35 to 45% narrower than by G₀W₀ in our tests."], "values": {"mean_charges_e": {"C": 0.12, "H": 0.06, "O": -1.23, "S": 2.94}, "charges_of_unlike_sites_e": {"C1": 0.43, "C2": 0.24, "C3": 0.39, "C4": 0.0, "C5": -0.21, "C6": -0.02, "C7": -0.02, "C8": -0.01, "C9": -0.24, "C10": -0.03, "C11": -0.01, "C12": -0.01, "C13": -0.02, "C14": -0.01, "C15": -0.03, "C16": 0.56, "C17": 0.0, "C18": 0.53, "C19": 0.95, "C20": 0.01, "C21": -0.01, "H1": 0.1, "H2": 0.08, "H3": 0.09, "H4": 0.06, "H5": 0.09, "H6": 0.06, "H7": 0.02, "H8": 0.08, "H9": 0.08, "H10": 0.01, "H11": 0.03, "H12": 0.03, "H13": 0.08, "H14": 0.04, "H15": 0.07, "H16": 0.05, "H17": 0.09, "H18": 0.04, "H19": 0.05, "H20": 0.03, "H21": 0.09, "H22": 0.17, "H23": 0.09, "H24": 0.01, "O1": -1.21, "O2": -0.98, "O3": -1.36, "O4": -1.37, "O5": -1.38, "O6": -1.38, "O7": -1.08, "O8": -1.1, "S1": 3.24, "S2": 2.63}, "mean_basin_volumes_Å3": {"C": 9.7, "H": 6.7, "O": 16.9, "S": 6.3}}, "structure": {"cell": {"a": 5.251, "b": 8.024, "c": 13.266, "alpha": 94.18, "beta": 98.13, "gamma": 107.5}, "sites": [["C", "1a", 0, 0, 0], ["C", "1a", -0.0202, 0.1678, 0.3019], ["C", "1a", 0.0129, 0.0446, 0.2221], ["C", "1a", 0.0606, 0.6185, 0.2273], ["C", "1a", 0.0775, 0.187, 0.7977], ["C", "1a", 0.1656, 0.3571, 0.849], ["C", "1a", 0.1355, 0.5169, 0.5068], ["C", "1a", 0.1975, 0.6972, 0.5326], ["C", "1a", 0.2975, 0.4568, 0.448], ["C", "1a", 0.4164, 0.8136, 0.4998], ["C", "1a", 0.5156, 0.572, 0.4142], ["C", "1a", 0.5753, 0.7516, 0.4408], ["C", "1a", 0.6157, 0.4683, 0.1093], ["C", "1a", 0.6538, 0.5484, 0.7115], ["C", "1a", 0.7199, 0.2511, 0.6916], ["C", "1a", 0.7678, 0.9148, 0.1548], ["C", "1a", 0.803, 0.4227, 0.7423], ["C", "1a", 0.8196, 0.8575, 0.049], ["C", "1a", 0.8339, 0.6405, 0.1517], ["C", "1a", 0.8548, 0.1326, 0.7186], ["C", "1a", 1.0276, 0.474, 0.8212], ["H", "1a", -0.0309, 0.4235, 0.533], ["H", "1a", 0.0939, 0.6068, 0.8607], ["H", "1a", 0.0796, 0.7483, 0.5799], ["H", "1a", 0.163, 0.5384, 0.1901], ["H", "1a", 0.1942, 0.0049, 0.2345], ["H", "1a", 0.2019, 0.0546, 0.0465], ["H", "1a", 0.2091, 0.7454, 0.2581], ["H", "1a", 0.343, 0.3964, 0.9085], ["H", "1a", 0.4623, 0.9539, 0.5197], ["H", "1a", 0.449, 0.4936, 0.0607], ["H", "1a", 0.4371, 0.4803, 0.6894], ["H", "1a", 0.5344, 0.4007, 0.1719], ["H", "1a", 0.6366, 0.5208, 0.3685], ["H", "1a", 0.6861, 0.6542, 0.7729], ["H", "1a", 0.5425, 0.2093, 0.6315], ["H", "1a", 0.5941, 0.9643, 0.1496], ["H", "1a", 0.746, 0.843, 0.416], ["H", "1a", 0.6244, 0.7974, -0.0027], ["H", "1a", 0.6983, 0.3835, 0.0649], ["H", "1a", 0.723, 0.6097, 0.645], ["H", "1a", 0.787, -0.0008, 0.6801], ["H", "1a", 0.7821, 0.1719, 0.3154], ["H", "1a", 0.9085, 0.1038, 0.9868], ["H", "1a", 0.9805, 0.5536, 0.2906], ["O", "1a", 0.0228, 0.917, 0.9026], ["O", "1a", 0.0669, 0.2282, 0.2109], ["O", "1a", 0.0988, 0.1361, 0.4938], ["O", "1a", 0.2299, 0.9106, 0.7547], ["O", "1a", 0.4807, 0.1228, 0.9092], ["O", "1a", 0.4741, 0.2017, 0.391], ["O", "1a", 0.7059, 0.7552, 0.1991], ["O", "1a", 0.9504, 0.7303, 0.0718], ["S", "1a", 0.2335, 0.0336, 0.839], ["S", "1a", 0.2296, 0.2295, 0.4166]], "relaxed_in": "r²SCAN+rVV10", "starting_structure": "a measured one from the Crystallography Open Database"}, "ground_state": {"method": "r²SCAN+rVV10", "program": "our DFT code", "energy_above_hull_meV_per_atom": 245, "magnetic_order": "none"}, "notes_on_the_results": {"notes": ["The basins leave out 2% of the cell, where the density is under 0.001 electrons per bohr³.", "The remaining notes are on the crystal's structure and ground state.", "Its volume ends 8% smaller than in the measured structure from which it began. The calculation leaves out thermal and zero-point expansion."]}, "run_times": {"this_property": ["Our DFT code, r²SCAN+rVV10 single point with Bader charges (55 atoms, 84 k-points): 45 s on 16 vCPUs (AMD EPYC)."]}}